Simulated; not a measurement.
{"material": "amorphous Sc₀.₇Hf₀.₃O₁.₆₅ on Si", "family": "amorphous insulators on silicon, germanium and other cubic channels", "design": {"channel": "Si", "host": "Sc", "guest": "Hf", "share": 0.3, "nitrogen": 0}, "what": "one periodic stack of amorphous Sc₀.₇Hf₀.₃O₁.₆₅ and Si(001), with two interfaces", "formula": "Hf13Sc30O87Si88", "method": "A stack is periodic, with two abrupt interfaces on Si(001), and has no native oxide, interlayer, hydrogen or fixed charge. The insulator has just enough extra anions to take the electrons of the faces' cut bonds. The insulator was melted and quenched between the faces by the learned potential PET-MAD, with every mass set to 25 u, under restraints that keep the channel whole, its back bonds free of anions, the anions apart and the film unpolarised. Then r²SCAN relaxed it for up to about eight steps at one k-point, with the channel's inner planes held, and lined up the two sides by the potentials at their atoms. The insulator's edges are medians over 6 cells of the glass alone, which PET-MAD quenched and r²SCAN relaxed. They are from PBE0 with 1/ε∞ of exact exchange, in one snapshot of PET-MAD's zero-point and 300 K vibrations. The channel's edges are HSE06's at r²SCAN's lattice, with the valence edge raised as spin–orbit coupling raises r²SCAN's. The code is our DFT code, but for the channel's lattice and spin–orbit shift and the glass's ε∞, which are VASP's.", "check_against_measurements": {"summary": "This method failed its check, against internal photoemission from one group on 12 channels and photoemission from seven groups on silicon. Between channels, a change in the insulator's conduction edge over the channel's valence edge was 0.68 eV off (root mean square), where 0.5 was allowed and predicting no change gives 0.70. A change of insulator was 0.69 eV off for electrons, against 0.64, and 0.87 for holes, against 0.92. Without silica, both were about twice as far off as predicting no change. Against internal photoemission, the conduction edges of insulators other than silica lay 0.5 eV too low on silicon, on average, and 0.5 eV too high on germanium. Barriers for holes were 0.7 eV too high on average, and Al₂O₃'s and HfO₂'s on silicon 0.9 to 2.3 eV too high. Nine of the alloy channels weren't compared, SiGe among them. The channel's gap, which the barrier for electrons subtracts, is unchecked, as are the density, the permittivity and the bonds.", "properties": {}}, "caveats": ["The potential feels no long-range field, and it sets where the ions near the interface end up, and so the interface's dipole. Melting eight pairs again in r²SCAN moved their mean barriers by up to 0.7 eV, and the standard errors leave that out.", "A stack has a gap if r²SCAN gives it over 0.3 eV at its one k-point. The others are averaged in, and the mean is unsound if they are the majority.", "By our own rule, a cell is partly crystallised if its cations' strongest Bragg peak is over half a perfect crystal's. Glassy ones have 0.15 to 0.4 of it, and some lie between.", "The hybrid's gaps of these glasses can miss those of real films by about 2 eV either way. Silica's is 9.9 eV against a measured 8.9 (Afanas'ev and Stesmans, 2000)."], "against_photoemission": "This very pair wasn't compared. In the check's Sc₂O₃ on Si, the insulator's conduction edge over the channel's valence edge is 0.33 eV below one group's measured value, and the barrier for holes is 0.51 eV above what follows from that group's gap of the insulator. This design may miss by another amount.", "this_stack": {"electron_barrier_ev": 1.156, "hole_barrier_ev": 3.697, "r2scan_gap_at_one_k_point_ev": 1.064}, "mean_of_all_stacks": {"electron_barrier_ev": 1.392, "hole_barrier_ev": 3.458, "percent_with_a_gap": 100.0}, "partly_crystallised": false, "strongest_bragg_peak_of_the_cations": 0.376, "mean_atom_of_the_channel_faces": {"bonds_to_insulator_anions": 2.062, "bonds_to_insulator_cations": 0.0, "bonds_along_the_face": 0.0, "share_with_under_four_bonds": 0.0}, "largest_force_left_ev_angstrom": 0.044, "quench_ps": 14.1, "structure_from_learned_potential": {"lattice_angstrom": [[10.88, 0.0, 0.0], [0.0, 10.88, 0.0], [0.0, 0.0, 29.975]], "sites_fractional": [["Si", 0.0115, 0.013, 0.4712], ["Si", 0.2159, 0.2288, 0.4581], ["Si", 0.9718, 0.4671, 0.4598], ["Si", 0.261, 0.7602, 0.4495], ["Si", 0.468, 0.9631, 0.456], ["Si", 0.7589, 0.2716, 0.4446], ["Si", 0.5249, 0.5126, 0.4508], ["Si", 0.7269, 0.7218, 0.4641], ["Si", 0.1192, 0.3728, 0.411], ["Si", 0.3677, 0.1222, 0.4137], ["Si", 0.1127, 0.881, 0.4126], ["Si", 0.3773, 0.6218, 0.4075], ["Si", 0.626, 0.3836, 0.4006], ["Si", 0.8805, 0.1182, 0.41], ["Si", 0.6263, 0.8688, 0.4134], ["Si", 0.8756, 0.6246, 0.4156], ["Si", 0.9973, 0.2481, 0.3635], ["Si", 0.2452, 0.9989, 0.3651], ["Si", 0.997, 0.7499, 0.3664], ["Si", 0.2472, 0.4967, 0.3645], ["Si", 0.4944, 0.2457, 0.3643], ["Si", 0.7491, 0.998, 0.3655], ["Si", 0.5028, 0.7492, 0.3636], ["Si", 0.7579, 0.5089, 0.3618], ["Si", 0.125, 0.125, 0.3176], ["Si", 0.375, 0.375, 0.3176], ["Si", 0.125, 0.625, 0.3176], ["Si", 0.375, 0.875, 0.3176], ["Si", 0.625, 0.125, 0.3176], ["Si", 0.875, 0.375, 0.3176], ["Si", 0.625, 0.625, 0.3176], ["Si", 0.875, 0.875, 0.3176], ["Si", 0.0, 0.0, 0.2722], ["Si", 0.25, 0.25, 0.2722], ["Si", 0.0, 0.5, 0.2722], ["Si", 0.25, 0.75, 0.2722], ["Si", 0.5, 0.0, 0.2722], ["Si", 0.75, 0.25, 0.2722], ["Si", 0.5, 0.5, 0.2722], ["Si", 0.75, 0.75, 0.2722], ["Si", 0.125, 0.375, 0.2268], ["Si", 0.375, 0.125, 0.2268], ["Si", 0.125, 0.875, 0.2268], ["Si", 0.375, 0.625, 0.2268], ["Si", 0.625, 0.375, 0.2268], ["Si", 0.875, 0.125, 0.2268], ["Si", 0.625, 0.875, 0.2268], ["Si", 0.875, 0.625, 0.2268], ["Si", 0.0, 0.25, 0.1815], ["Si", 0.25, 0.0, 0.1815], ["Si", 0.0, 0.75, 0.1815], ["Si", 0.25, 0.5, 0.1815], ["Si", 0.5, 0.25, 0.1815], ["Si", 0.75, 0.0, 0.1815], ["Si", 0.5, 0.75, 0.1815], ["Si", 0.75, 0.5, 0.1815], ["Si", 0.125, 0.125, 0.1361], ["Si", 0.375, 0.375, 0.1361], ["Si", 0.125, 0.625, 0.1361], ["Si", 0.375, 0.875, 0.1361], ["Si", 0.625, 0.125, 0.1361], ["Si", 0.875, 0.375, 0.1361], ["Si", 0.625, 0.625, 0.1361], ["Si", 0.875, 0.875, 0.1361], ["Si", 0.9979, 0.0055, 0.0923], ["Si", 0.2555, 0.2438, 0.0893], ["Si", 0.0039, 0.496, 0.0895], ["Si", 0.2535, 0.7479, 0.0908], ["Si", 0.503, 0.9946, 0.0876], ["Si", 0.756, 0.2462, 0.0889], ["Si", 0.5046, 0.495, 0.0928], ["Si", 0.7468, 0.7536, 0.0916], ["Si", 0.1327, 0.3696, 0.0432], ["Si", 0.3792, 0.1166, 0.0409], ["Si", 0.1249, 0.8811, 0.0507], ["Si", 0.3827, 0.6172, 0.0476], ["Si", 0.6253, 0.3706, 0.0464], ["Si", 0.8869, 0.1267, 0.041], ["Si", 0.6268, 0.8675, 0.0397], ["Si", 0.877, 0.6316, 0.0495], ["Si", 0.0438, 0.2256, 0.9934], ["Si", 0.2315, 0.0009, 0.9986], ["Si", 0.9895, 0.772, 0.0058], ["Si", 0.2836, 0.4733, 0.0013], ["Si", 0.4891, 0.2644, 0.9976], ["Si", 0.7834, 0.9739, 0.9995], ["Si", 0.523, 0.7054, 0.9966], ["Si", 0.7417, 0.5157, 0.0076], ["Hf", 0.0088, 0.9063, 0.767], ["O", 0.1826, 0.9741, 0.6506], ["Sc", 0.4176, 0.3117, 0.8265], ["O", 0.4501, 0.7084, 0.9478], ["Hf", 0.5822, 0.3447, 0.5408], ["O", 0.3843, 0.3691, 0.9861], ["O", 0.4533, 0.1534, 0.7805], ["O", 0.0306, 0.0397, 0.7125], ["O", 0.8451, 0.0114, 0.7729], ["O", 0.0509, 0.478, 0.61], ["O", 0.8649, 0.9979, 0.4963], ["Sc", 0.4984, 0.0326, 0.7132], ["O", 0.2692, 0.2861, 0.5038], ["Sc", 0.8202, 0.4277, 0.7624], ["O", 0.4162, 0.6498, 0.7553], ["O", 0.5773, 0.5218, 0.568], ["O", 0.9046, 0.5411, 0.6812], ["O", 0.9773, 0.5317, 0.7794], ["Sc", 0.2039, 0.7104, 0.5539], ["O", 0.8849, 0.8676, 0.9873], ["O", 0.7374, 0.0514, 0.8523], ["Sc", 0.5361, 0.3199, 0.7132], ["O", 0.5191, 0.0197, 0.6349], ["O", 0.0688, 0.9461, 0.5193], ["Sc", 0.127, 0.2068, 0.8873], ["O", 0.1414, 0.4938, 0.7107], ["Hf", 0.0342, 0.3853, 0.6701], ["O", 0.6345, 0.6041, 0.9802], ["O", 0.023, 0.7398, 0.5666], ["O", 0.2041, 0.219, 0.7527], ["O", 0.0378, 0.0536, 0.8831], ["O", 0.4171, 0.3574, 0.5876], ["O", 0.3727, 0.7214, 0.6675], ["O", 0.1115, 0.0177, 0.8026], ["O", 0.806, 0.263, 0.89], ["O", 0.8949, 0.8051, 0.7242], ["O", 0.0576, 0.2543, 0.5638], ["O", 0.1044, 0.1337, 0.4722], ["O", 0.4912, 0.4186, 0.4908], ["Hf", 0.9402, 0.3908, 0.5636], ["O", 0.9892, 0.9882, 0.5995], ["O", 0.1422, 0.7782, 0.743], ["O", 0.424, 0.4609, 0.6824], ["O", 0.2477, 0.543, 0.9557], ["Sc", 0.6835, 0.3707, 0.8523], ["O", 0.3162, 0.9751, 0.7249], ["O", 0.0277, 0.2784, 0.8382], ["O", 0.5498, 0.2192, 0.9517], ["O", 0.6127, 0.6097, 0.6447], ["Sc", 0.7223, 0.8499, 0.7497], ["O", 0.0015, 0.5236, 0.8821], ["O", 0.3178, 0.927, 0.8344], ["Sc", 0.8464, 0.1415, 0.7232], ["O", 0.6674, 0.2312, 0.4868], ["O", 0.5056, 0.463, 0.8592], ["O", 0.7814, 0.2575, 0.7967], ["O", 0.5425, 0.7066, 0.8527], ["Sc", 0.7527, 0.1875, 0.6133], ["O", 0.5738, 0.1697, 0.5656], ["O", 0.2955, 0.5876, 0.5888], ["Sc", 0.3171, 0.506, 0.741], ["O", 0.2883, 0.8724, 0.5706], ["Sc", 0.5503, 0.5802, 0.7981], ["Hf", 0.2129, 0.1289, 0.6943], ["Hf", 0.6855, 0.6702, 0.5767], ["Hf", 0.2434, 0.7222, 0.9406], ["O", 0.5256, 0.9757, 0.8941], ["O", 0.4638, 0.4085, 0.7699], ["O", 0.8172, 0.7893, 0.6128], ["Sc", 0.0142, 0.6415, 0.7235], ["O", 0.5726, 0.8157, 0.5868], ["O", 0.525, 0.9874, 0.507], ["Sc", 0.0837, 0.6095, 0.8349], ["Sc", 0.6781, 0.9164, 0.6335], ["O", 0.567, 0.2245, 0.8525], ["O", 0.2105, 0.6822, 0.4909], ["O", 0.6911, 0.4206, 0.7155], ["O", 0.8086, 0.0416, 0.665], ["O", 0.1448, 0.1163, 0.9791], ["O", 0.6538, 0.6878, 0.7546], ["O", 0.3618, 0.8625, 0.4685], ["Sc", 0.9737, 0.9298, 0.661], ["Hf", 0.8945, 0.4144, 0.9159], ["O", 0.2649, 0.9047, 0.9586], ["O", 0.1602, 0.2596, 0.6533], ["Sc", 0.2345, 0.2956, 0.5661], ["Hf", 0.6409, 0.1113, 0.9064], ["Sc", 0.1646, 0.0097, 0.5781], ["O", 0.3113, 0.1252, 0.5835], ["O", 0.58, 0.9377, 0.7869], ["Sc", 0.4609, 0.1966, 0.6213], ["O", 0.712, 0.4972, 0.8073], ["O", 0.1979, 0.729, 0.8786], ["Hf", 0.9073, 0.8873, 0.5525], ["O", 0.7662, 0.3144, 0.5611], ["O", 0.7662, 0.7555, 0.518], ["Sc", 0.4504, 0.953, 0.5717], ["O", 0.2798, 0.2056, 0.8492], ["O", 0.0257, 0.2883, 0.9433], ["O", 0.8208, 0.5447, 0.5924], ["O", 0.8449, 0.4464, 0.9779], ["Sc", 0.963, 0.6466, 0.6196], ["O", 0.0741, 0.7227, 0.9657], ["O", 0.0181, 0.7944, 0.8219], ["O", 0.6193, 0.296, 0.6436], ["Sc", 0.6897, 0.0693, 0.5175], ["Sc", 0.0934, 0.3554, 0.7808], ["Sc", 0.5315, 0.6899, 0.702], ["Hf", 0.4383, 0.527, 0.619], ["Sc", 0.8921, 0.1406, 0.8416], ["O", 0.0715, 0.7525, 0.6616], ["Sc", 0.5663, 0.5865, 0.9039], ["O", 0.4021, 0.1845, 0.6869], ["O", 0.859, 0.3659, 0.4683], ["O", 0.6205, 0.6164, 0.4736], ["Sc", 0.6387, 0.1219, 0.7978], ["Sc", 0.2861, 0.0831, 0.7954], ["O", 0.647, 0.147, 0.7273], ["Hf", 0.4907, 0.8802, 0.842], ["O", 0.006, 0.4897, 0.5122], ["O", 0.8742, 0.3123, 0.6396], ["O", 0.7545, 0.012, 0.5765], ["O", 0.7383, 0.0337, 0.9538], ["Hf", 0.238, 0.825, 0.6876], ["O", 0.7265, 0.4964, 0.9009], ["O", 0.955, 0.3042, 0.7294], ["O", 0.2162, 0.4806, 0.8019], ["Sc", 0.1339, 0.905, 0.8573], ["O", 0.6075, 0.87, 0.697], ["Sc", 0.7426, 0.4564, 0.6531]]}, "structure_after_r2scan": {"lattice_angstrom": [[10.88, 0.0, 0.0], [0.0, 10.88, 0.0], [0.0, 0.0, 29.975]], "sites_fractional": [["Si", 0.0053, 0.0174, 0.467], ["Si", 0.2158, 0.2284, 0.4553], ["Si", 0.9705, 0.4686, 0.4579], ["Si", 0.2602, 0.7605, 0.4476], ["Si", 0.4662, 0.9638, 0.454], ["Si", 0.7562, 0.2749, 0.4431], ["Si", 0.523, 0.5139, 0.4483], ["Si", 0.7239, 0.7233, 0.4615], ["Si", 0.1187, 0.3744, 0.4102], ["Si", 0.3679, 0.1226, 0.4125], ["Si", 0.1111, 0.881, 0.4126], ["Si", 0.3751, 0.6219, 0.4065], ["Si", 0.6244, 0.3846, 0.3991], ["Si", 0.8781, 0.1212, 0.4101], ["Si", 0.6258, 0.8706, 0.4124], ["Si", 0.8754, 0.6268, 0.415], ["Si", 0.9972, 0.249, 0.363], ["Si", 0.2444, 0.9981, 0.3647], ["Si", 0.9978, 0.7506, 0.3655], ["Si", 0.2468, 0.4965, 0.3635], ["Si", 0.4939, 0.2452, 0.3633], ["Si", 0.7499, 0.9988, 0.3649], ["Si", 0.5021, 0.7488, 0.3629], ["Si", 0.7583, 0.5096, 0.3612], ["Si", 0.125, 0.125, 0.3176], ["Si", 0.375, 0.375, 0.3176], ["Si", 0.125, 0.625, 0.3176], ["Si", 0.375, 0.875, 0.3176], ["Si", 0.625, 0.125, 0.3176], ["Si", 0.875, 0.375, 0.3176], ["Si", 0.625, 0.625, 0.3176], ["Si", 0.875, 0.875, 0.3176], ["Si", 0.0, 0.0, 0.2722], ["Si", 0.25, 0.25, 0.2722], ["Si", 0.0, 0.5, 0.2722], ["Si", 0.25, 0.75, 0.2722], ["Si", 0.5, 0.0, 0.2722], ["Si", 0.75, 0.25, 0.2722], ["Si", 0.5, 0.5, 0.2722], ["Si", 0.75, 0.75, 0.2722], ["Si", 0.125, 0.375, 0.2268], ["Si", 0.375, 0.125, 0.2268], ["Si", 0.125, 0.875, 0.2268], ["Si", 0.375, 0.625, 0.2268], ["Si", 0.625, 0.375, 0.2268], ["Si", 0.875, 0.125, 0.2268], ["Si", 0.625, 0.875, 0.2268], ["Si", 0.875, 0.625, 0.2268], ["Si", 0.0, 0.25, 0.1815], ["Si", 0.25, 0.0, 0.1815], ["Si", 0.0, 0.75, 0.1815], ["Si", 0.25, 0.5, 0.1815], ["Si", 0.5, 0.25, 0.1815], ["Si", 0.75, 0.0, 0.1815], ["Si", 0.5, 0.75, 0.1815], ["Si", 0.75, 0.5, 0.1815], ["Si", 0.125, 0.125, 0.1361], ["Si", 0.375, 0.375, 0.1361], ["Si", 0.125, 0.625, 0.1361], ["Si", 0.375, 0.875, 0.1361], ["Si", 0.625, 0.125, 0.1361], ["Si", 0.875, 0.375, 0.1361], ["Si", 0.625, 0.625, 0.1361], ["Si", 0.875, 0.875, 0.1361], ["Si", 0.9971, 0.0065, 0.0919], ["Si", 0.2544, 0.2448, 0.0887], ["Si", 0.0028, 0.497, 0.0893], ["Si", 0.2518, 0.7496, 0.0904], ["Si", 0.5019, 0.9959, 0.0873], ["Si", 0.7548, 0.2472, 0.0885], ["Si", 0.5029, 0.4963, 0.0924], ["Si", 0.7464, 0.7541, 0.0914], ["Si", 0.1316, 0.3721, 0.0421], ["Si", 0.378, 0.118, 0.0397], ["Si", 0.1235, 0.8822, 0.0496], ["Si", 0.3795, 0.6187, 0.0466], ["Si", 0.6235, 0.3717, 0.0459], ["Si", 0.8841, 0.1273, 0.0397], ["Si", 0.6256, 0.8685, 0.0392], ["Si", 0.8766, 0.6333, 0.049], ["Si", 0.0416, 0.2274, 0.9931], ["Si", 0.2282, 0.0037, 0.9974], ["Si", 0.9872, 0.774, 0.0049], ["Si", 0.2832, 0.4746, 0.9995], ["Si", 0.4879, 0.2672, 0.9968], ["Si", 0.7819, 0.9732, 0.9984], ["Si", 0.5201, 0.7073, 0.9963], ["Si", 0.738, 0.5191, 0.0079], ["Hf", 0.0009, 0.9113, 0.7659], ["O", 0.1774, 0.9848, 0.6485], ["Sc", 0.4151, 0.3145, 0.8261], ["O", 0.4482, 0.7124, 0.9469], ["Hf", 0.5777, 0.3474, 0.5384], ["O", 0.3835, 0.3708, 0.9831], ["O", 0.4478, 0.1549, 0.7799], ["O", 0.0239, 0.0451, 0.7112], ["O", 0.8349, 0.0123, 0.7701], ["O", 0.046, 0.4836, 0.6079], ["O", 0.8549, 0.9968, 0.4936], ["Sc", 0.4919, 0.0379, 0.712], ["O", 0.2688, 0.2882, 0.501], ["Sc", 0.8143, 0.4319, 0.7602], ["O", 0.4096, 0.6527, 0.7539], ["O", 0.5747, 0.5247, 0.5658], ["O", 0.8987, 0.5477, 0.6787], ["O", 0.97, 0.5377, 0.7773], ["Sc", 0.1984, 0.7179, 0.5518], ["O", 0.8838, 0.8683, 0.9845], ["O", 0.7372, 0.057, 0.851], ["Sc", 0.5303, 0.3267, 0.7115], ["O", 0.5135, 0.0254, 0.6333], ["O", 0.0594, 0.9525, 0.5172], ["Sc", 0.1258, 0.2127, 0.8883], ["O", 0.1352, 0.502, 0.7083], ["Hf", 0.0285, 0.3921, 0.6682], ["O", 0.6314, 0.6059, 0.9793], ["O", 0.0163, 0.7432, 0.5637], ["O", 0.1973, 0.227, 0.7517], ["O", 0.0355, 0.0609, 0.8819], ["O", 0.4102, 0.3626, 0.5856], ["O", 0.3674, 0.737, 0.667], ["O", 0.1024, 0.0239, 0.8013], ["O", 0.8028, 0.2687, 0.8887], ["O", 0.8881, 0.8089, 0.7223], ["O", 0.0539, 0.2565, 0.562], ["O", 0.107, 0.1327, 0.4702], ["O", 0.4871, 0.422, 0.4888], ["Hf", 0.936, 0.3938, 0.5618], ["O", 0.9824, 0.9897, 0.5981], ["O", 0.1341, 0.7862, 0.7409], ["O", 0.4193, 0.4695, 0.6809], ["O", 0.2467, 0.544, 0.9535], ["Sc", 0.6793, 0.3769, 0.8518], ["O", 0.3085, 0.9838, 0.7239], ["O", 0.0259, 0.2848, 0.8385], ["O", 0.5498, 0.2233, 0.9504], ["O", 0.6063, 0.6147, 0.6423], ["Sc", 0.715, 0.8513, 0.7486], ["O", 0.9958, 0.5279, 0.8801], ["O", 0.3091, 0.9322, 0.8326], ["Sc", 0.8396, 0.1469, 0.7226], ["O", 0.6642, 0.2344, 0.4854], ["O", 0.5015, 0.4666, 0.8583], ["O", 0.7821, 0.2585, 0.7936], ["O", 0.5358, 0.7098, 0.8513], ["Sc", 0.7456, 0.1924, 0.6116], ["O", 0.5681, 0.1733, 0.5643], ["O", 0.2954, 0.5984, 0.5872], ["Sc", 0.3095, 0.51, 0.7398], ["O", 0.2792, 0.8823, 0.5677], ["Sc", 0.5421, 0.5842, 0.7972], ["Hf", 0.2061, 0.1361, 0.6932], ["Hf", 0.6806, 0.6755, 0.5742], ["Hf", 0.2392, 0.7241, 0.9399], ["O", 0.522, 0.9825, 0.8905], ["O", 0.4555, 0.4109, 0.7685], ["O", 0.81, 0.7928, 0.6109], ["Sc", 0.0071, 0.6474, 0.7217], ["O", 0.5665, 0.821, 0.5843], ["O", 0.5191, 0.9921, 0.5054], ["Sc", 0.0786, 0.6158, 0.8341], ["Sc", 0.671, 0.9207, 0.6317], ["O", 0.5661, 0.229, 0.8506], ["O", 0.2092, 0.6843, 0.4897], ["O", 0.6859, 0.426, 0.713], ["O", 0.8013, 0.0489, 0.6631], ["O", 0.1425, 0.1195, 0.9767], ["O", 0.646, 0.689, 0.7525], ["O", 0.3625, 0.8613, 0.4665], ["Sc", 0.9648, 0.9356, 0.6597], ["Hf", 0.8906, 0.4195, 0.9155], ["O", 0.2591, 0.9081, 0.9565], ["O", 0.1545, 0.2666, 0.6523], ["Sc", 0.2314, 0.3022, 0.5625], ["Hf", 0.6394, 0.114, 0.9059], ["Sc", 0.1549, 0.0202, 0.5753], ["O", 0.3056, 0.1326, 0.5813], ["O", 0.5747, 0.9398, 0.7865], ["Sc", 0.4536, 0.2013, 0.6194], ["O", 0.703, 0.4974, 0.8046], ["O", 0.1924, 0.7334, 0.8774], ["Hf", 0.9009, 0.8914, 0.5498], ["O", 0.7614, 0.318, 0.5592], ["O", 0.7612, 0.7572, 0.5158], ["Sc", 0.4433, 0.9579, 0.5696], ["O", 0.2751, 0.2117, 0.8481], ["O", 0.021, 0.2925, 0.9428], ["O", 0.8157, 0.5494, 0.5898], ["O", 0.8373, 0.4507, 0.9762], ["Sc", 0.9571, 0.6523, 0.6172], ["O", 0.0707, 0.7225, 0.9644], ["O", 0.0112, 0.8002, 0.8206], ["O", 0.612, 0.3033, 0.6414], ["Sc", 0.6853, 0.0719, 0.5154], ["Sc", 0.0859, 0.3606, 0.7805], ["Sc", 0.5238, 0.6929, 0.7001], ["Hf", 0.435, 0.5301, 0.6163], ["Sc", 0.8908, 0.1481, 0.8419], ["O", 0.0648, 0.7605, 0.6592], ["Sc", 0.5621, 0.591, 0.9038], ["O", 0.3962, 0.1903, 0.6853], ["O", 0.8572, 0.368, 0.4667], ["O", 0.6188, 0.6166, 0.4714], ["Sc", 0.636, 0.1242, 0.7971], ["Sc", 0.278, 0.0898, 0.7944], ["O", 0.6394, 0.1533, 0.7259], ["Hf", 0.4816, 0.8826, 0.8406], ["O", 0.0045, 0.4906, 0.5106], ["O", 0.8689, 0.3189, 0.6371], ["O", 0.7485, 0.0167, 0.5749], ["O", 0.7343, 0.0305, 0.9519], ["Hf", 0.2296, 0.8356, 0.6859], ["O", 0.7229, 0.5034, 0.8987], ["O", 0.9498, 0.3105, 0.7272], ["O", 0.2076, 0.4878, 0.8001], ["Sc", 0.1277, 0.9095, 0.8566], ["O", 0.6022, 0.8745, 0.6956], ["Sc", 0.737, 0.462, 0.6505]]}, "definitions": "The barrier for holes is the channel's valence edge less the insulator's, and that for electrons is the insulator's conduction edge less the channel's. By our own rule, the glass's valence edge passes over one filled level for every 20 anions, which in oxides usually puts it 0.2 to 0.7 eV under the highest, and with nitrogen can put it further. Its conduction edge passes over up to as many empty levels that are spread over fewer than ten atoms.", "run_times": ["r²SCAN and HSE06 on the channel's crystal in our DFT code (8 atoms): 26 s on 16 vCPUs (Intel Xeon).", "melt, quench and vibrations of the glass with PET-MAD, 6 runs (106 atoms): 2,144 to 2,496 s each on 4 vCPUs (AMD EPYC).", "r²SCAN relaxation of the glass in our DFT code, 6 runs (106 atoms): 123 to 432 s each on 16 vCPUs (AMD EPYC).", "levels of the glass in our DFT code, once with HSE06 and twice with dielectric-dependent PBE0, 6 runs (106 atoms): 331 to 593 s each on 16 vCPUs (AMD EPYC).", "melt and quench of the insulator on the channel with PET-MAD, 10 runs (218 atoms): 603 to 1,616 s each on 16 vCPUs (AMD EPYC, Intel Xeon).", "r²SCAN relaxation of the stack in our DFT code, 10 runs (218 atoms): 156 to 332 s each on 16 vCPUs (AMD EPYC, Intel Xeon)."]}